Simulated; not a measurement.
{"material": "amorphous SiO₂/largely crystalline HfO₂ with an oxide layer of 50% Sm and 50% Sr", "family": "dipole layers between amorphous silica and largely crystalline hafnia", "design": {"dopant": "Sm", "codopant": "Sr", "share": 50}, "added_cations_1e14_per_cm2": {"Sm": 3.63, "Sr": 3.63}, "method": "Learned potentials made this structure. NEP89 quenched the two films, and PET-MAD relaxed them, and then, with every mass set to 25 u, melted the middle of the stack at 5000 K, held it at 3200 K for 4.5 ps, cooled it to 1400 K in 9 ps and then to 100 K, and relaxed it. r²SCAN in our DFT code at 500 eV (PAW, Γ point, dipole correction) then relaxed it for up to 12 steps, towards 0.12 eV/Å. Atoms tagged 0 stayed where the potentials put them, and those tagged 2 moved as one body. The undoped stacks' and crystalline oxides' values were calculated beforehand in our DFT code, with the same PAW files. A threshold shift is the vacuum step of a blank, which is the same stack with a layer of HfO₂, less this stack's. The learned potential is poor for open 4f shells, so it melted Y in place of Sm, and only the DFT relaxation tells the two apart. There Sm is trivalent, with its 4f electrons held in the core, so their levels are left out of the gap.", "check_against_measurements": "This method missed its check: for six elements, differences between mean shifts were 0.32 V off, where 0.25 was allowed and predicting no change gives 0.44. That supports a large change's direction, and not its size. The other quantities are unchecked. No measured shift was compared for Sm. Measured with Sr alone, in other stacks: the most negative of five caps of unknown dose (Kirsch et al., Applied Physics Letters, 2008), whose shifts were 0.25 to 0.6 V in size (Sivasubramani et al., VLSI Symposium 2007).", "limits": "There is no silicon channel, gate metal or fixed charge, and the layer was put at the interface by hand. The potentials have no explicit long-range electrostatics. PET-MAD's energies favour large dipoles more than r²SCAN's do, so it probably exaggerates differences between layers. The slab's free faces can set its gap. The melt's height is fixed by an assumed volume for each oxide, which the added thickness mostly repeats.", "note": "This is one small glass. Its step scatters from glass to glass by 0.6 to 1.2 V, depending on the layer, so only the mean of many is a prediction. A state's shares are as our DFT code divides it among the atoms, and another division would give other shares.", "caution": "Some of these results are doubtful; see the notes after them.", "zero_of_the_shifts": "The blank only adds HfO₂ to HfO₂, which should shift nothing, yet its vacuum step lies 0.26 ± 0.05 V from that of the stack with no layer, for an unknown cause. So the zero of these shifts is unsure by about that much, and those from the blank were mostly more negative than the measured ones.", "threshold_shift_of_all_cells_V": {"mean": -0.923, "standard_error": 0.067, "cells": 128, "mean_from_the_stack_with_no_layer": -0.659}, "r2SCAN": {"vacuum_step_hafnia_less_silica_eV": -1.281, "slab_gap_eV": 4.045, "highest_filled_state_shares": {"Si": 0.0, "O": 0.94, "Hf": 0.02, "Sm": 0.03, "Sr": 0.01}, "lowest_empty_state_shares": {"Si": 0.0, "O": 0.4, "Hf": 0.6, "Sm": 0.0, "Sr": 0.0}, "threshold_shift_V": -0.137, "largest_force_left_eV_per_angstrom": 0.125, "dopants": {"Sm": {"effective_coordination_number": 5.55, "oxygen_bond_angstrom": 2.332, "share_of_its_oxygens_on_Si": 0.42, "share_of_its_oxygens_on_Hf": 0.58}, "Sr": {"effective_coordination_number": 5.12, "oxygen_bond_angstrom": 2.584, "share_of_its_oxygens_on_Si": 0.58, "share_of_its_oxygens_on_Hf": 0.63}}, "Si_O_Si_bridges": 42, "oxygens_on_one_Si": 13, "O_O_bonds": 0}, "structure_from_the_learned_potentials": {"cell_angstrom": [10.5, 10.5, 29.0], "elements": "Si O O Si Si Si Si O O Si Si O Si O O O O O O Si O O Si O O O O Si O Si O Si O O O O O O Si O O O Si O Si O Si Si O Si O Si Si O O Si O O O O O O O Si O Si O O O O O O O O O Hf Hf Hf O O O Hf O Hf O Hf O Hf Hf Hf O O O Hf O O Hf Hf O O Hf Hf O O O Hf O O Hf O O Hf O O O O O Hf Hf O O Hf O O Hf O O Hf Hf O O O O O O O O O O O Hf O O O Sm Sm Sm Sr O Sr O O O O Sr O O Sr Sm O O O", "tags": "000110000011010101110110011001011111011101001111100011011110010010101010121212222212222122112112112121211122111211212122112212222111211211211122111111111111111111", "positions_angstrom": [[0.76, 0.581, 5.765], [4.452, 4.374, 7.931], [8.65, 3.185, 6.654], [3.994, 5.48, 11.225], [9.023, 4.228, 10.334], [4.683, 7.5, 6.464], [5.706, 1.906, 5.857], [0.191, 9.733, 6.471], [2.17, 0.05, 5.112], [8.631, 1.666, 6.065], [6.984, 6.468, 10.646], [8.155, 6.722, 11.865], [9.533, 9.768, 7.614], [1.4, 3.594, 14.238], [4.379, 6.017, 5.851], [9.057, 2.685, 10.74], [1.183, 1.844, 6.69], [0.626, 9.527, 11.571], [6.698, 1.204, 16.637], [6.471, 1.167, 12.597], [5.341, 3.475, 5.592], [0.255, 1.438, 12.264], [5.767, 1.709, 15.356], [3.704, 10.429, 7.367], [3.813, 7.754, 7.82], [2.043, 0.024, 13.625], [10.08, 4.995, 11.35], [9.352, 4.511, 7.257], [2.787, 3.875, 5.954], [5.994, 8.03, 15.152], [4.206, 8.718, 5.474], [9.225, 1.972, 12.165], [10.132, 9.828, 9.134], [5.223, 3.119, 18.276], [8.036, 0.789, 12.049], [5.738, 10.272, 9.263], [7.197, 1.58, 5.314], [7.555, 4.844, 10.523], [3.596, 3.403, 9.011], [4.141, 8.728, 10.408], [8.646, 0.603, 7.307], [3.792, 4.0, 10.507], [1.56, 3.396, 6.901], [2.054, 3.38, 8.446], [3.285, 7.813, 9.37], [3.573, 5.299, 12.746], [9.817, 6.524, 11.745], [0.612, 10.48, 12.91], [1.824, 8.5, 9.323], [7.62, 7.162, 7.613], [9.89, 1.242, 5.071], [4.726, 0.668, 8.397], [5.569, 9.428, 10.65], [9.821, 10.085, 13.804], [8.622, 8.436, 7.61], [0.48, 8.854, 10.112], [7.092, 6.809, 9.069], [3.937, 1.805, 9.272], [5.533, 6.057, 11.251], [9.582, 4.357, 8.854], [0.354, 4.46, 6.622], [10.148, 7.492, 10.46], [4.675, 0.869, 5.137], [4.265, 4.461, 6.306], [6.724, 0.921, 14.208], [3.661, 10.243, 5.742], [3.163, 6.403, 10.145], [8.454, 5.859, 7.028], [10.251, 7.174, 13.125], [5.608, 1.663, 7.474], [5.604, 10.444, 11.92], [6.298, 7.531, 6.726], [1.58, 10.053, 19.227], [6.523, 1.566, 23.926], [4.604, 6.903, 17.991], [5.084, 1.565, 22.401], [3.372, 10.49, 19.789], [10.34, 5.06, 22.396], [6.197, 10.314, 22.114], [8.967, 5.059, 23.865], [3.671, 6.82, 21.921], [10.335, 1.564, 22.398], [7.816, 1.89, 19.422], [5.082, 8.566, 22.406], [3.669, 10.318, 21.918], [7.67, 10.313, 23.498], [8.929, 3.305, 21.913], [3.618, 6.629, 19.686], [7.673, 6.813, 23.499], [7.673, 3.31, 23.496], [10.223, 1.5, 20.242], [10.286, 5.126, 20.29], [3.711, 8.57, 23.878], [9.163, 3.366, 19.777], [7.985, 4.792, 19.148], [8.923, 6.815, 21.914], [0.823, 1.364, 18.081], [2.934, 9.92, 15.327], [1.271, 8.565, 23.926], [7.096, 7.298, 19.132], [2.42, 6.815, 23.503], [6.101, 1.325, 18.556], [6.206, 3.313, 22.105], [4.455, 8.566, 20.159], [5.76, 3.31, 15.262], [3.912, 3.34, 19.74], [0.956, 3.312, 22.105], [6.528, 5.061, 23.926], [8.873, 10.424, 19.814], [2.547, 1.892, 19.191], [1.167, 5.413, 16.349], [2.422, 3.313, 23.5], [4.885, 1.485, 20.315], [5.84, 2.586, 12.386], [0.949, 6.815, 22.112], [9.737, 0.024, 18.021], [0.947, 10.316, 22.112], [8.817, 6.661, 19.716], [2.418, 10.316, 23.502], [8.963, 8.565, 23.869], [7.037, 10.011, 19.166], [0.914, 5.312, 18.287], [3.713, 1.565, 23.875], [3.678, 3.311, 21.917], [10.19, 3.425, 15.012], [6.198, 6.816, 22.115], [1.276, 5.062, 23.926], [10.334, 8.566, 22.398], [5.089, 5.062, 22.402], [9.897, 6.681, 18.022], [4.591, 10.346, 18.192], [4.471, 8.603, 14.898], [8.919, 10.316, 21.912], [4.868, 5.092, 20.335], [2.701, 4.756, 19.046], [6.523, 8.564, 23.929], [0.118, 3.36, 18.315], [1.828, 0.283, 16.74], [1.27, 1.568, 23.927], [9.708, 8.573, 20.156], [5.786, 8.546, 18.385], [4.278, 1.07, 15.19], [3.716, 5.064, 23.871], [8.963, 1.56, 23.871], [0.702, 8.672, 17.757], [8.354, 8.924, 12.543], [8.695, 10.495, 15.864], [6.392, 5.093, 17.313], [9.564, 8.637, 16.208], [6.89, 4.63, 13.581], [10.074, 1.808, 16.177], [1.833, 7.113, 18.952], [7.134, 8.526, 14.099], [6.744, 8.362, 10.931], [3.279, 6.269, 15.075], [5.862, 6.408, 15.184], [8.963, 5.014, 15.236], [3.286, 2.749, 13.129], [10.188, 6.817, 15.369], [8.925, 2.886, 13.451], [1.862, 8.218, 15.78], [6.529, 8.689, 16.55]]}, "structure_after_r2SCAN": {"cell_angstrom": [10.5, 10.5, 29.0], "elements": "Si O O Si Si Si Si O O Si Si O Si O O O O O O Si O O Si O O O O Si O Si O Si O O O O O O Si O O O Si O Si O Si Si O Si O Si Si O O Si O O O O O O O Si O Si O O O O O O O O O Hf Hf Hf O O O Hf O Hf O Hf O Hf Hf Hf O O O Hf O O Hf Hf O O Hf Hf O O O Hf O O Hf O O Hf O O O O O Hf Hf O O Hf O O Hf O O Hf Hf O O O O O O O O O O O Hf O O O Sm Sm Sm Sr O Sr O O O O Sr O O Sr Sm O O O", "tags": "000110000011010101110110011001011111011101001111100011011110010010101010121212222212222122112112112121211122111211212122112212222111211211211122111111111111111111", "positions_angstrom": [[0.76, 0.581, 5.765], [4.452, 4.374, 7.931], [8.65, 3.185, 6.654], [3.911, 5.452, 11.178], [8.993, 4.256, 10.332], [4.683, 7.5, 6.464], [5.706, 1.906, 5.857], [0.191, 9.733, 6.471], [2.17, 0.05, 5.112], [8.631, 1.666, 6.065], [6.887, 6.41, 10.604], [8.01, 6.711, 11.838], [9.533, 9.768, 7.614], [1.347, 3.888, 14.163], [4.379, 6.017, 5.851], [9.025, 2.74, 10.817], [1.183, 1.844, 6.69], [0.757, 9.504, 11.515], [6.428, 1.198, 16.65], [6.335, 1.161, 12.573], [5.341, 3.475, 5.592], [0.154, 1.382, 12.225], [5.48, 1.574, 15.336], [3.704, 10.429, 7.367], [3.813, 7.754, 7.82], [1.849, -0.008, 13.689], [10.008, 5.086, 11.336], [9.352, 4.511, 7.257], [2.787, 3.875, 5.954], [5.509, 7.768, 15.174], [4.206, 8.718, 5.474], [9.144, 1.988, 12.227], [10.111, 9.879, 9.129], [4.862, 3.128, 18.293], [7.904, 0.865, 12.062], [5.711, 10.25, 9.262], [7.197, 1.58, 5.314], [7.499, 4.818, 10.469], [3.593, 3.388, 8.993], [3.953, 8.803, 10.358], [8.646, 0.603, 7.307], [3.737, 3.971, 10.487], [1.56, 3.396, 6.901], [2.054, 3.38, 8.446], [3.182, 7.802, 9.324], [3.438, 5.268, 12.675], [9.668, 6.6, 11.734], [0.486, 10.409, 12.848], [1.682, 8.376, 9.22], [7.62, 7.162, 7.613], [9.89, 1.242, 5.071], [4.726, 0.668, 8.397], [5.432, 9.382, 10.608], [9.671, 10.028, 13.713], [8.622, 8.436, 7.61], [0.415, 8.852, 10.087], [7.062, 6.777, 9.041], [3.934, 1.796, 9.264], [5.453, 5.971, 11.223], [9.582, 4.357, 8.854], [0.354, 4.46, 6.622], [9.975, 7.576, 10.456], [4.675, 0.869, 5.137], [4.265, 4.461, 6.306], [6.515, 0.829, 14.192], [3.661, 10.243, 5.742], [3.118, 6.391, 10.098], [8.454, 5.859, 7.028], [10.075, 7.251, 13.118], [5.608, 1.663, 7.474], [5.589, 10.332, 11.93], [6.298, 7.531, 6.726], [1.219, 10.147, 19.353], [6.111, 1.607, 23.974], [4.172, 6.927, 18.1], [4.673, 1.606, 22.448], [3.037, 10.518, 19.845], [9.929, 5.101, 22.444], [5.786, 10.355, 22.161], [8.556, 5.1, 23.912], [3.26, 6.861, 21.969], [9.923, 1.605, 22.445], [7.414, 1.915, 19.491], [4.671, 8.607, 22.454], [3.258, 10.359, 21.966], [7.259, 10.354, 23.546], [8.518, 3.346, 21.961], [3.192, 6.648, 19.76], [7.261, 6.854, 23.546], [7.262, 3.351, 23.544], [9.831, 1.552, 20.342], [9.89, 5.172, 20.333], [3.3, 8.611, 23.926], [8.76, 3.383, 19.841], [7.625, 4.822, 19.165], [8.511, 6.856, 21.962], [0.564, 1.432, 18.116], [2.615, 9.788, 15.378], [0.859, 8.606, 23.973], [6.682, 7.305, 19.248], [2.009, 6.856, 23.551], [5.743, 1.327, 18.56], [5.794, 3.354, 22.153], [4.065, 8.601, 20.219], [5.369, 3.155, 15.147], [3.572, 3.375, 19.773], [0.545, 3.353, 22.153], [6.117, 5.102, 23.974], [8.509, 10.489, 19.84], [2.243, 1.932, 19.205], [0.633, 5.216, 16.391], [2.01, 3.354, 23.547], [4.537, 1.515, 20.35], [5.637, 2.537, 12.347], [0.538, 6.856, 22.16], [9.404, 0.229, 18.062], [0.536, 10.357, 22.16], [8.428, 6.7, 19.747], [2.006, 10.357, 23.55], [8.552, 8.606, 23.917], [6.698, 10.026, 19.151], [0.494, 5.305, 18.373], [3.302, 1.606, 23.922], [3.267, 3.352, 21.965], [10.18, 3.691, 15.079], [5.786, 6.857, 22.163], [0.865, 5.103, 23.973], [9.923, 8.606, 22.446], [4.678, 5.103, 22.45], [9.487, 6.697, 18.024], [4.243, 10.36, 18.23], [4.041, 8.407, 14.829], [8.508, 10.356, 21.959], [4.484, 5.128, 20.379], [2.316, 4.758, 19.076], [6.112, 8.605, 23.976], [-0.264, 3.37, 18.446], [1.522, 0.179, 16.814], [0.859, 1.609, 23.975], [9.328, 8.623, 20.145], [5.403, 8.549, 18.441], [4.051, 0.83, 15.247], [3.305, 5.105, 23.918], [8.552, 1.6, 23.919], [0.316, 8.735, 17.848], [7.927, 8.919, 12.648], [8.6, 10.86, 15.792], [5.913, 5.173, 17.452], [9.099, 8.851, 16.256], [6.621, 4.611, 13.651], [10.139, 2.028, 16.203], [1.401, 7.089, 19.043], [6.718, 8.095, 14.133], [6.536, 8.255, 10.86], [2.755, 6.032, 14.896], [5.311, 6.154, 15.251], [8.676, 5.058, 15.066], [3.121, 2.763, 13.07], [9.774, 6.985, 15.385], [8.89, 2.8, 13.585], [1.443, 8.117, 15.803], [6.0, 8.41, 16.586]]}, "notes_on_the_results": {"known_limit": "Where our DFT code holds a lanthanide's 4f shell in the core, it uses pslibrary's PAW files with an added f projector. That projector was set by agreement with VASP, so a repeat in VASP isn't wholly independent. "}, "run_times": ["melt and quench of 2 cells with the learned potential PET-MAD, 64 runs (162 atoms): 2,085 to 5,682 s each on 4 vCPUs (AMD EPYC, Intel Xeon).", "r²SCAN relaxation in our DFT code, 128 runs (162 atoms): 158 to 825 s each on 16 vCPUs (AMD EPYC, Intel Xeon).", "HSE06 single point in our DFT code, 4 runs (162 atoms): 717 to 1,024 s each on 16 vCPUs (Intel Xeon)."]}